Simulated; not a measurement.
{"formula": "Ag6AuBi", "space_group": "P-6m2", "property": "Bader charges", "method": {"name": "r²SCAN, with Bader's analysis of the density", "program": "our DFT code", "known_error": "In our tests on over 100 crystals, our DFT code's and VASP's mean charges of an element differed by 0.01 e in the median, and by about 0.3 e at most, in perchlorates, where our DFT code's match a calculation with all the electrons."}, "notes": ["A Bader charge is not an oxidation state: in a salt it's usually smaller, and in an alloy it also counts how the atoms share the space.", "Our own script averages the atoms' charges, and gives any maximum of the density on a bond between two like atoms of a non-metal or metalloid to those atoms.", "Electrons between the atoms, as in an electride, count as an atom's unless the density has a maximum there.", "The values leave out spin–orbit coupling."], "values": {"mean_charges_e": {"Ag": 0.04, "Au": -0.41, "Bi": 0.15}, "mean_basin_volumes_Å3": {"Ag": 17.7, "Au": 21.6, "Bi": 23.1}}, "structure": {"cell": {"a": 6.001, "c": 4.834}, "sites": [["Ag", "3j", 0.5081, 0.4919, 0], ["Ag", "3k", 0.8347, 0.1653, 0.5], ["Au", "1a", 0, 0, 0], ["Bi", "1d", "1/3", "2/3", 0.5]], "relaxed_in": "r²SCAN", "starting_structure": "a calculated one from the Alexandria database"}, "ground_state": {"method": "r²SCAN", "program": "our DFT code", "energy_above_hull_meV_per_atom": 66, "magnetic_order": "none"}, "run_times": {"this_property": ["Our DFT code, r²SCAN single point with Bader charges (8 atoms, 640 k-points): 25 s on 4 vCPUs (Intel Xeon)."]}}